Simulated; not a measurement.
{"formula": "CaRuN3", "space_group": "P2/m", "property": "band gap", "method": {"name": "HSE06, without phonons or spin–orbit coupling", "program": "dft", "known_error": "In our tests HSE06 closed several narrow gaps, of up to 0.3 eV, and an optical one of 0.75 eV. A zero can also be false where the real crystal has a lower symmetry."}, "notes": ["The calculation keeps the crystal's symmetry, so it could miss a gap that needs orbitals or charges to order, or atoms to pair."], "values": {"band_gap_eV": 0.0}, "structure": {"cell": {"a": 5.562, "b": 3.322, "c": 7.259, "beta": 108.75}, "sites": [["Ca", "2m", 0.1835, 0, 0.8144], ["Ru", "2n", 0.3202, 0.5, 0.1925], ["N", "1b", 0, 0.5, 0], ["N", "1e", 0.5, 0.5, 0], ["N", "2n", 0.2438, 0.5, 0.4215], ["N", "2n", 0.295, 0.5, 0.5953]], "relaxed_in": "r²SCAN", "starting_structure": "a calculated one from the Alexandria database"}, "ground_state": {"method": "r²SCAN", "program": "dft", "energy_above_hull_meV_per_atom": 58, "band_gap_eV": 0.0, "magnetic_order": "none"}, "run_times": {"this_property": ["HSE06 single point with band energies (10 atoms, 120 k-points, bands at 11 k-points): 23 s on 16 vCPUs (AMD EPYC).", "HSE06 single point (10 atoms, 120 k-points): 18 s on 16 vCPUs (AMD EPYC).", "Together these used 11 vCPU-minutes."]}}